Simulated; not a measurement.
{"formula": "TlCrTeO6", "space_group": "P-31c", "property": "orbital make-up of the electronic states", "method": {"name": "r²SCAN, with Löwdin's projections of the states", "program": "our DFT code", "known_error": "In our tests on 61 crystals, our DFT code and VASP agreed within 0.05 eV on a centre and 1 point on a share nine times in ten, but another choice of orbitals often changes a share by 10 to 60% of itself, and typically moves a centre by 0.1 eV, or by 0.3 for an early metal's d and 0.7 for a metal's p."}, "notes": ["Our DFT code projects the states on free atoms' orbitals, made orthogonal by Löwdin's method, and our own script averages over energy, so counts and shares are approximate.", "A shell's centre is the mean energy of the middle 80% of its filled states, over all its element's atoms, and its marks are the means around their 10% and 90% points. Its count includes its share of the bonds, so a formally empty shell has one too.", "What a shell has below the lowest energy that is counted, as in the 2s bands of N, O and F, is left out, so its count can be short.", "Energies are from the valence-band top, and states are counted down to −12 eV, or −17 for Tl 6s and Te 5s. A shell may have gaps between its marks, so its centre is a mean and needn't be a level. Weight in a distant band can pull a mark far out, and the centre too.", "The shares of the highest filled and the lowest empty state are means over any states that are degenerate with them. Those within 0.3 eV can differ, since a flatter band nearby can outweigh that state.", "The rest of the states lies in shells that aren't named, such as most elements' outer s, or in no orbital, as between the atoms. Most metals' empty p shells aren't projected on, so their neighbours' counts and shares take in part of that weight.", "These states are calculated without spin–orbit coupling, which would split Te 5p and Tl 6p.", "The remaining notes are on the crystal's structure and ground state.", "r²SCAN can choose the wrong magnetic order, or give one to a crystal that really has none."], "caution": "The crystal's structure or ground state is in some doubt; see the notes after the results.", "structure": {"cell": {"a": 5.147, "c": 9.454}, "sites": [["Tl", "2b", 0, 0, 0], ["Cr", "2c", "1/3", "2/3", 0.25], ["Te", "2d", "2/3", "1/3", 0.25], ["O", "12i", 0.0058, 0.3679, 0.6382]], "relaxed_in": "r²SCAN", "starting_structure": "a calculated one from the Open Quantum Materials Database"}, "values": {"filled_shells": {"Tl 6s": {"electrons_per_atom": 0.8, "centre_eV": -6.54, "lower_mark_eV": -8.4, "upper_mark_eV": -2.9}, "Tl 6p": {"electrons_per_atom": 0.7, "centre_eV": -4.74, "lower_mark_eV": -7.4, "upper_mark_eV": -2.6}, "Cr 3d": {"electrons_per_atom": 4.1, "centre_eV": -1.95, "lower_mark_eV": -5.5, "upper_mark_eV": -0.1}, "Te 5s": {"electrons_per_atom": 0.7, "centre_eV": -10.45, "lower_mark_eV": -11.7, "upper_mark_eV": -6.8}, "Te 5p": {"electrons_per_atom": 1.3, "centre_eV": -6.42, "lower_mark_eV": -7.7, "upper_mark_eV": -4.4}, "O 2p": {"electrons_per_atom": 5.0, "centre_eV": -3.73, "lower_mark_eV": -7.1, "upper_mark_eV": -1.8}}, "shares_within_0.3_eV_of_the_valence_band_top_percent": {"Cr 3d": 65, "O 2p": 29, "Te 5p": 1, "Tl 6s": 1, "Te 5s": 1, "Tl 6p": 1, "the rest": 2}, "shares_within_0.3_eV_of_the_conduction_band_bottom_percent": {"Tl 6s": 34, "O 2p": 30, "Te 5s": 8, "Cr 3d": 5, "Tl 6p": 1, "the rest": 22}, "shares_of_the_highest_filled_state_percent": {"Cr 3d": 63, "O 2p": 33, "Tl 6s": 1, "the rest": 2}, "shares_of_the_lowest_empty_state_percent": {"Tl 6s": 34, "O 2p": 27, "Cr 3d": 8, "Te 5s": 7, "the rest": 24}}, "ground_state": {"method": "r²SCAN", "program": "our DFT code", "energy_above_hull_meV_per_atom": 0, "magnetic_order": "antiferromagnetic"}, "notes_on_the_results": {"notes": ["The remaining notes are on the crystal's structure and ground state.", "The ground state's band edges weren't searched for again with spin–orbit coupling, so its gap with that may be too wide.", "Without a U, the gap in r²SCAN of a compound with moments on an open d shell can be several times too narrow."]}, "run_times": {"this_property": ["Our DFT code, r²SCAN single point with density of states (36 atoms, 72 k-points, 462-point k-mesh for the density of states, spin-polarised): 3.3 min on 16 vCPUs (Intel Xeon)."]}}